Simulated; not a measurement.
{"formula": "Sr2Ge3", "space_group": "Cmcm", "property": "optical response and colour of a metal", "method": {"name": "r²SCAN", "program": "dft", "known_error": "In our tests on 21 metals, its reflectance near 633 nm missed the measured one by 4 percentage points in the median, but by 19 to 28 in copper, TiN and AuAl₂, and in an earlier test by 38 in VN."}, "notes": ["The spectrum is that of independent particles, without local fields or spin–orbit coupling. The free electrons' damping isn't calculated, but taken as 0.1 eV. The transitions between bands are smeared by 0.1 eV, and their lifetimes, which would smooth peaks and dips, are left out.", "A reflectance is a flat surface's at normal incidence, and the colour is that of its mirror reflection in daylight. They and ε are means over polarisations. The film is free-standing and has that mean ε, and the sunlight is AM1.5G. The sphere is far smaller than the wavelength, and a value for a range is a mean over photon energy. The dip is the lowest clear local minimum from 390 to 750 nm, and its place is only rough.", "The lowest plasmon is taken as the first energy at which ε₁ rises through zero with an ε₂ under 2, or under 5 if that zero is sharp. The strongest peak of energy loss can lie far higher. Over 8 eV ε₁ often grazes zero, so the plasmon can be many eV wide, and another zero could have counted. Its energy hasn't been tested against measurement."], "structure": {"cell": {"a": 4.708, "b": 27.816, "c": 4.153}, "sites": [["Sr", "4c", 0, 0.0736, 0.25], ["Sr", "4c", 0, 0.7977, 0.25], ["Ge", "4c", 0, 0.3779, 0.25], ["Ge", "4c", 0, 0.4742, 0.25], ["Ge", "4c", 0, 0.6776, 0.25]], "relaxed_in": "r²SCAN", "starting_structure": "a calculated one from the Alexandria database"}, "values": {"unscreened_plasma_energy_of_free_electrons_eV": 3.31, "least_unscreened_plasma_energy_over_polarisations_eV": 1.96, "polarisation_of_plasmon_and_onset": "along c", "lowest_plasmon_eV": 12.67, "interband_onset_eV": null, "reflectance_percent": {"450 nm": 41, "550 nm": 36, "633 nm": 42, "650 nm": 42}, "permittivity_at_633_nm": {"ε1": -1.1, "ε2": 12}, "dip_in_reflectance": {"wavelength_nm": 520, "reflectance_percent": 34}, "interband_ε2": {"0.5 eV": 19, "0.75 eV": 20, "1 eV": 19, "1.25 eV": 19, "1.5 eV": 18, "2 eV": 11, "3 eV": 14, "5 eV": 6.6}, "plasmonic_quality_−ε1/ε2_at_633_nm": 0.09, "colour_CIELAB": {"L*": 68, "a*": 8, "b*": -2, "C*": 9}, "sunlight_absorbed_by_an_opaque_piece_percent": 53, "daylight_through_a_10_nm_film_percent": 43, "width_of_hyperbolic_range_eV": 0.11, "absorption_of_a_small_sphere_in_water_um2_per_um3": {"400 to 700 nm": 13, "700 to 1350 nm": 10}, "mean_interband_ε2_from_800_to_2500_nm": 19}, "ground_state": {"method": "r²SCAN", "program": "dft", "energy_above_hull_meV_per_atom": 58, "magnetic_order": "none"}, "notes_on_the_results": {"notes": ["The free electrons' plasma energy is 3.31 eV (3.0 along a, 2.0 along b and 4.5 along c). The plasmon is given for light polarised along c, where the crystal conducts best. That polarisation's ε₁ first rises through zero at 1.07 eV, but with an ε₂ of 11 that is too damped to count as a plasmon. The lowest zero that is sharp, or has little loss, is the plasmon at 12.67 eV.", "Up to 8 eV, the mean ε₂ of the transitions between bands has a local peak of 14 at 3.1 eV. For light polarised along c, the ε₂ of the transitions between bands is already over 1 at 0.3 eV, the lowest energy that is looked at, so no onset is given. A clear window, in which it stays under 1 just above the plasmon, is looked for only where the plasmon lies under 5 eV.", "At 633 nm, by axis, ε is 4.4 + 2.6i along a, −12 + 21i along b and 4.1 + 14i along c. Depending on the polarisation, it reflects 17% along a, 67% along b and 43% along c, a contrast of 50 points.", "Between 0.5 and 5 eV, a small sphere of it in water absorbs with its most prominent peak at 1.34 eV, where its cross-section for each volume is 13 μm² per μm³ and ε is −1.4 + 4.4i for the polarisation that absorbs most. By 5 eV that cross-section has risen further, to 76. The sphere's plasmon needs ε₁ near −3.5 and a small ε₂.", "From 0.58 eV to 0.69 eV the crystal is hyperbolic: ε₁ is negative for one polarisation and positive for another, and in both larger in size than ε₂. The loss matters least at 0.64 eV, where ε is −19 + 18i along a, 33 + 31i along b and −30 + 20i along c. Its lower end is set by the positive ε₁, and just beyond it ε is 29 + 29i along b. Its upper end is set by the positive ε₁, and just beyond it ε is 34 + 35i along b."]}, "run_times": {"this_property": ["r²SCAN single point with independent-particle optics (10 atoms, 224 k-points, 112-point k-mesh for the optics, 159 bands, k·p interpolation between the k-points): 2.4 min on 4 vCPUs (AMD EPYC)."]}}